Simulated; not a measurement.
{"formula": "Mg3Al14O24", "space_group": "Cm", "property": "band gap under pressure", "method": {"name": "r²SCAN, from cells of slightly less and more volume with the shape and atoms relaxed, at 0 K", "program": "dft", "known_error": "In our tests of r²SCAN on nine mostly stiff crystals without moments, the gap's dE/d ln V was on average 1.0 eV from the measured one and its dE/dP 7 meV per GPa, though a soft crystal's error per GPa can be many times that."}, "notes": ["The remaining notes are on the crystal's structure and ground state.", "The gap in r²SCAN is typically 20 to 30% too narrow, by our tests."], "values": {"gap_slope_with_pressure_meV_per_GPa": 42.4, "gap_slope_with_log_volume_eV": -8.52, "least_direct_gap_slope_with_log_volume_eV": -8.47, "hydrostatic_bulk_modulus_GPa": 201}, "structure": {"cell": {"a": 18.573, "b": 5.679, "c": 8.019, "beta": 114.62}, "sites": [["Mg", "2a", 0, 0, 0], ["Mg", "2a", 0.1724, 0, 0.4174], ["Mg", "2a", 0.5067, 0, 0.755], ["Al", "2a", 0.0913, 0, 0.7106], ["Al", "2a", 0.3333, 0, 0.3383], ["Al", "2a", 0.4166, 0, 0.0467], ["Al", "2a", 0.588, 0, 0.2076], ["Al", "2a", 0.668, 0, 0.672], ["Al", "2a", 0.752, 0, 0.3736], ["Al", "2a", 0.8396, 0, 0.0851], ["Al", "2a", 0.9195, 0, 0.5448], ["Al", "4b", 0.004, 0.2481, 0.3804], ["Al", "4b", 0.1732, 0.2453, 0.0374], ["Al", "4b", 0.3337, 0.242, 0.7231], ["O", "2a", 0.0773, 0, 0.462], ["O", "2a", 0.0963, 0, 0.953], ["O", "2a", 0.2467, 0, 0.1356], ["O", "2a", 0.2669, 0, 0.6333], ["O", "2a", 0.4134, 0, 0.8079], ["O", "2a", 0.4235, 0, 0.2989], ["O", "2a", 0.5816, 0, 0.4526], ["O", "2a", 0.5979, 0, 0.9872], ["O", "2a", 0.7517, 0, 0.1263], ["O", "2a", 0.7557, 0, 0.6238], ["O", "2a", 0.9064, 0, 0.7604], ["O", "2a", 0.9242, 0, 0.3048], ["O", "4b", 0.0005, 0.2216, 0.608], ["O", "4b", 0.0052, 0.2798, 0.151], ["O", "4b", 0.1614, 0.2519, 0.7937], ["O", "4b", 0.1711, 0.2807, 0.279], ["O", "4b", 0.3358, 0.2706, 0.4615], ["O", "4b", 0.3471, 0.2528, 0.9654]], "relaxed_in": "r²SCAN", "starting_structure": "a calculated one from the Materials Project"}, "ground_state": {"method": "r²SCAN", "program": "dft", "energy_above_hull_meV_per_atom": 21, "band_gap_eV": 5.4, "magnetic_order": "none"}, "notes_on_the_results": {"notes": ["With 2% less and more volume (steps of 0.02 in ln V), and the shape and atoms relaxed, the pressure changes by +4.18 and −3.85 GPa, which is a bulk modulus of 201 GPa. Each 1% of volume changes a by 0.34%, b by 0.31% and c by 0.36%, and the angles too.", "The r²SCAN gap changes by +172 meV when squeezed and by −168 meV when stretched, so dE/d ln V is −8.52 eV and dE/dP is 42.4 meV per GPa.", "The least direct gap changes by +171 meV when squeezed and by −167 meV when stretched, so its dE/d ln V is −8.47 eV and its dE/dP is 42.2 meV per GPa."]}, "run_times": {"this_property": ["r²SCAN relaxation in a fixed cell, 7 runs (41 atoms, 120 k-points): from 36 s (2 steps) to 73 s (4 steps) on 16 vCPUs (AMD EPYC), summing to 6.4 min.", "r²SCAN single point with band energies, 3 runs (41 atoms, 24 k-points, bands at 32 k-points): 16 to 17 s each on 16 vCPUs (AMD EPYC), summing to 50 s.", "Together these used 1.9 vCPU-hours."]}}